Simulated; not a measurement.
{"formula": "Na5Fe3F14", "space_group": "P2_1/c", "property": "infrared spectrum", "method": {"name": "r²SCAN+U (U = 2.5 eV on Fe), from the harmonic vibrations at Γ and the Born charges, with those charges from Berry phases, and with the electronic permittivity in HSE06", "program": "dft", "known_error": "In our tests of r²SCAN on 200 measured infrared and Raman lines of 41 crystals, half of the frequencies were within 1.6% and nine in ten within 7%, soft ones worst, but no intensity was compared with a measurement; none of those tests was on a magnet."}, "notes": ["In our tests HSE06's electronic permittivity was 5% below the measured one in MnO, and 7 to 25% below PBEsol+U's in four oxides.", "By symmetry, the optical modes are 27Ag + 27Bg, seen in Raman spectra alone; and 38Au + 37Bu, seen in infrared spectra alone.", "Only a few kinds of bond are examined in naming a mode's motion, so it may also stretch others.", "The lines are at their harmonic, transverse frequencies, and a negative one is imaginary. Stability away from Γ wasn't calculated. Intensities are areas, averaged over directions and for a mole of the formula as it's written. A relative one has the largest as 100, and is null where symmetry forbids the line. Brackets give the direction of the field that is absorbed. Only the main shares of the kinetic energy are given.", "The remaining notes are on the crystal's structure and ground state.", "In our tests on five chlorides and bromides, the gap in r²SCAN with a U was up to 1.5 eV too narrow. We have tested no fluoride, whose gap may be several eV too narrow.", "r²SCAN+U can choose the wrong magnetic order, or give one to a crystal that really has none."], "caution": "Some of these results are doubtful; see the notes after them.", "values": {"infrared_active_lines": 75, "strongest_line_cm-1": null, "as_calculated_for_the_unstable_structure": {"strongest_line_cm-1": 468, "its_intensity_km_per_mol": 663, "total_intensity_km_per_mol": 5540, "highest_polar_longitudinal_frequency_cm-1": 629, "lines": [{"frequency_cm-1": -47, "symmetry": "Bu (⊥ b)", "relative_intensity": 10, "raman_active": false, "kinetic_energy": "Na 86%"}, {"frequency_cm-1": -39, "symmetry": "Au (∥ b)", "relative_intensity": 4, "raman_active": false, "kinetic_energy": "Na 82%, F 16%"}, {"frequency_cm-1": 33, "symmetry": "Bg", "relative_intensity": null, "raman_active": true, "kinetic_energy": "F 90%"}, {"frequency_cm-1": 39, "symmetry": "Ag", "relative_intensity": null, "raman_active": true, "kinetic_energy": "F 85%, Na 15%"}, {"frequency_cm-1": 63, "symmetry": "Ag", "relative_intensity": null, "raman_active": true, "kinetic_energy": "F 82%, Na 18%"}, {"frequency_cm-1": 68, "symmetry": "Au (∥ b)", "relative_intensity": 0, "raman_active": false, "kinetic_energy": "F 46%, Fe 27%, Na 26%"}, {"frequency_cm-1": 71, "symmetry": "Bu (⊥ b)", "relative_intensity": 1, "raman_active": false, "kinetic_energy": "F 53%, Fe 38%"}, {"frequency_cm-1": 73, "symmetry": "Au (∥ b)", "relative_intensity": 0, "raman_active": false, "kinetic_energy": "F 54%, Na 31%, Fe 16%"}, {"frequency_cm-1": 77, "symmetry": "Bu (⊥ b)", "relative_intensity": 13, "raman_active": false, "kinetic_energy": "Na 51%, F 35%"}, {"frequency_cm-1": 79, "symmetry": "Bg", "relative_intensity": null, "raman_active": true, "kinetic_energy": "F 97%"}, {"frequency_cm-1": 79, "symmetry": "Au (∥ b)", "relative_intensity": 2, "raman_active": false, "kinetic_energy": "Na 53%, F 33%"}, {"frequency_cm-1": 82, "symmetry": "Ag", "relative_intensity": null, "raman_active": true, "kinetic_energy": "F 93%"}, {"frequency_cm-1": 84, "symmetry": "Au (∥ b)", "relative_intensity": 2, "raman_active": false, "kinetic_energy": "F 55%, Fe 28%, Na 17%"}, {"frequency_cm-1": 88, "symmetry": "Bu (⊥ b)", "relative_intensity": 2, "raman_active": false, "kinetic_energy": "F 37%, Na 34%, Fe 28%"}, {"frequency_cm-1": 89, "symmetry": "Bg", "relative_intensity": null, "raman_active": true, "kinetic_energy": "F 93%"}, {"frequency_cm-1": 94, "symmetry": "Bu (⊥ b)", "relative_intensity": 3, "raman_active": false, "kinetic_energy": "F 40%, Na 31%, Fe 29%"}, {"frequency_cm-1": 99, "symmetry": "Au (∥ b)", "relative_intensity": 1, "raman_active": false, "kinetic_energy": "F 46%, Fe 38%, Na 16%"}, {"frequency_cm-1": 104, "symmetry": "Bg", "relative_intensity": null, "raman_active": true, "kinetic_energy": "F 89%"}, {"frequency_cm-1": 105, "symmetry": "Bu (⊥ b)", "relative_intensity": 1, "raman_active": false, "kinetic_energy": "F 51%, Fe 35%"}, {"frequency_cm-1": 110, "symmetry": "Ag", "relative_intensity": null, "raman_active": true, "kinetic_energy": "F 71%, Na 29%"}, {"frequency_cm-1": 110, "symmetry": "Bu (⊥ b)", "relative_intensity": 0, "raman_active": false, "kinetic_energy": "F 46%, Fe 41%"}, {"frequency_cm-1": 110, "symmetry": "Au (∥ b)", "relative_intensity": 0, "raman_active": false, "kinetic_energy": "F 44%, Na 35%, Fe 21%"}, {"frequency_cm-1": 114, "symmetry": "Au (∥ b)", "relative_intensity": 1, "raman_active": false, "kinetic_energy": "F 47%, Na 29%, Fe 23%"}, {"frequency_cm-1": 119, "symmetry": "Ag", "relative_intensity": null, "raman_active": true, "kinetic_energy": "F 59%, Na 41%"}, {"frequency_cm-1": 121, "symmetry": "Au (∥ b)", "relative_intensity": 0, "raman_active": false, "kinetic_energy": "F 40%, Fe 36%, Na 25%"}, {"frequency_cm-1": 125, "symmetry": "Bu (⊥ b)", "relative_intensity": 15, "raman_active": false, "kinetic_energy": "Na 53%, F 28%, Fe 19%"}, {"frequency_cm-1": 126, "symmetry": "Ag", "relative_intensity": null, "raman_active": true, "kinetic_energy": "Na 67%, F 33%"}, {"frequency_cm-1": 128, "symmetry": "Au (∥ b)", "relative_intensity": 3, "raman_active": false, "kinetic_energy": "Na 58%, F 24%, Fe 18%"}, {"frequency_cm-1": 130, "symmetry": "Ag", "relative_intensity": null, "raman_active": true, "kinetic_energy": "Na 58%, F 42%"}, {"frequency_cm-1": 131, "symmetry": "Bg", "relative_intensity": null, "raman_active": true, "kinetic_energy": "Na 72%, F 28%"}, {"frequency_cm-1": 134, "symmetry": "Au (∥ b)", "relative_intensity": 5, "raman_active": false, "kinetic_energy": "F 55%, Na 37%"}, {"frequency_cm-1": 138, "symmetry": "Bu (⊥ b)", "relative_intensity": 12, "raman_active": false, "kinetic_energy": "Na 47%, F 43%"}, {"frequency_cm-1": 140, "symmetry": "Au (∥ b)", "relative_intensity": 0, "raman_active": false, "kinetic_energy": "F 46%, Na 40%"}, {"frequency_cm-1": 149, "symmetry": "Bu (⊥ b)", "relative_intensity": 3, "raman_active": false, "kinetic_energy": "F 64%, Na 32%"}, {"frequency_cm-1": 155, "symmetry": "Au (∥ b)", "relative_intensity": 4, "raman_active": false, "kinetic_energy": "Na 50%, F 35%, Fe 15%"}, {"frequency_cm-1": 156, "symmetry": "Ag", "relative_intensity": null, "raman_active": true, "kinetic_energy": "Na 55%, F 45%"}, {"frequency_cm-1": 157, "symmetry": "Au (∥ b)", "relative_intensity": 0, "raman_active": false, "kinetic_energy": "F 55%, Na 32%"}, {"frequency_cm-1": 158, "symmetry": "Bu (⊥ b)", "relative_intensity": 5, "raman_active": false, "kinetic_energy": "F 42%, Na 38%, Fe 19%"}, {"frequency_cm-1": 161, "symmetry": "Bu (⊥ b)", "relative_intensity": 1, "raman_active": false, "kinetic_energy": "F 75%"}, {"frequency_cm-1": 162, "symmetry": "Au (∥ b)", "relative_intensity": 6, "raman_active": false, "kinetic_energy": "F 65%, Na 28%"}, {"frequency_cm-1": 163, "symmetry": "Bg", "relative_intensity": null, "raman_active": true, "kinetic_energy": "F 76%, Na 24%"}, {"frequency_cm-1": 169, "symmetry": "Ag", "relative_intensity": null, "raman_active": true, "kinetic_energy": "Na 64%, F 36%"}, {"frequency_cm-1": 170, "symmetry": "Bu (⊥ b)", "relative_intensity": 3, "raman_active": false, "kinetic_energy": "Na 45%, F 45%"}, {"frequency_cm-1": 174, "symmetry": "Bu (⊥ b)", "relative_intensity": 10, "raman_active": false, "kinetic_energy": "Na 55%, F 35%"}, {"frequency_cm-1": 174, "symmetry": "Au (∥ b)", "relative_intensity": 0, "raman_active": false, "kinetic_energy": "Na 51%, F 38%"}, {"frequency_cm-1": 175, "symmetry": "Bg", "relative_intensity": null, "raman_active": true, "kinetic_energy": "F 52%, Na 48%"}, {"frequency_cm-1": 181, "symmetry": "Au (∥ b)", "relative_intensity": 18, "raman_active": false, "kinetic_energy": "F 42%, Na 30%, Fe 28%"}, {"frequency_cm-1": 184, "symmetry": "Bg", "relative_intensity": null, "raman_active": true, "kinetic_energy": "F 64%, Na 36%"}, {"frequency_cm-1": 184, "symmetry": "Bu (⊥ b)", "relative_intensity": 2, "raman_active": false, "kinetic_energy": "Na 46%, F 39%"}, {"frequency_cm-1": 187, "symmetry": "Au (∥ b)", "relative_intensity": 4, "raman_active": false, "kinetic_energy": "Na 58%, F 35%"}, {"frequency_cm-1": 192, "symmetry": "Ag", "relative_intensity": null, "raman_active": true, "kinetic_energy": "F 74%, Na 26%"}, {"frequency_cm-1": 193, "symmetry": "Bu (⊥ b)", "relative_intensity": 2, "raman_active": false, "kinetic_energy": "F 76%, Na 18%"}, {"frequency_cm-1": 198, "symmetry": "Bg", "relative_intensity": null, "raman_active": true, "kinetic_energy": "Na 69%, F 31%"}, {"frequency_cm-1": 201, "symmetry": "Bg", "relative_intensity": null, "raman_active": true, "kinetic_energy": "F 74%, Na 26%"}, {"frequency_cm-1": 202, "symmetry": "Ag", "relative_intensity": null, "raman_active": true, "kinetic_energy": "Na 53%, F 47%"}, {"frequency_cm-1": 203, "symmetry": "Bu (⊥ b)", "relative_intensity": 23, "raman_active": false, "kinetic_energy": "F 54%, Na 33%"}, {"frequency_cm-1": 206, "symmetry": "Bu (⊥ b)", "relative_intensity": 3, "raman_active": false, "kinetic_energy": "F 63%, Na 20%, Fe 17%"}, {"frequency_cm-1": 209, "symmetry": "Ag", "relative_intensity": null, "raman_active": true, "kinetic_energy": "Na 62%, F 38%"}, {"frequency_cm-1": 211, "symmetry": "Bu (⊥ b)", "relative_intensity": 4, "raman_active": false, "kinetic_energy": "F 65%, Na 21%"}, {"frequency_cm-1": 212, "symmetry": "Bg", "relative_intensity": null, "raman_active": true, "kinetic_energy": "Na 77%, F 23%"}, {"frequency_cm-1": 215, "symmetry": "Au (∥ b)", "relative_intensity": 6, "raman_active": false, "kinetic_energy": "F 73%, Na 17%"}, {"frequency_cm-1": 219, "symmetry": "Au (∥ b)", "relative_intensity": 15, "raman_active": false, "kinetic_energy": "F 57%, Na 31%"}, {"frequency_cm-1": 221, "symmetry": "Bg", "relative_intensity": null, "raman_active": true, "kinetic_energy": "F 55%, Na 45%"}, {"frequency_cm-1": 223, "symmetry": "Ag", "relative_intensity": null, "raman_active": true, "kinetic_energy": "F 84%, Na 16%"}, {"frequency_cm-1": 224, "symmetry": "Bu (⊥ b)", "relative_intensity": 31, "raman_active": false, "kinetic_energy": "F 82%"}, {"frequency_cm-1": 226, "symmetry": "Au (∥ b)", "relative_intensity": 4, "raman_active": false, "kinetic_energy": "F 64%, Fe 22%"}, {"frequency_cm-1": 228, "symmetry": "Au (∥ b)", "relative_intensity": 4, "raman_active": false, "kinetic_energy": "F 64%, Fe 28%"}, {"frequency_cm-1": 231, "symmetry": "Bg", "relative_intensity": null, "raman_active": true, "kinetic_energy": "F 66%, Na 34%"}, {"frequency_cm-1": 232, "symmetry": "Bu (⊥ b)", "relative_intensity": 9, "raman_active": false, "kinetic_energy": "F 67%, Na 23%"}, {"frequency_cm-1": 236, "symmetry": "Bg", "relative_intensity": null, "raman_active": true, "kinetic_energy": "F 88%"}, {"frequency_cm-1": 236, "symmetry": "Au (∥ b)", "relative_intensity": 5, "raman_active": false, "kinetic_energy": "F 70%, Na 23%"}, {"frequency_cm-1": 240, "symmetry": "Ag", "relative_intensity": null, "raman_active": true, "kinetic_energy": "F 68%, Na 32%"}, {"frequency_cm-1": 242, "symmetry": "Bg", "relative_intensity": null, "raman_active": true, "kinetic_energy": "Na 68%, F 32%"}, {"frequency_cm-1": 244, "symmetry": "Ag", "relative_intensity": null, "raman_active": true, "kinetic_energy": "F 89%"}, {"frequency_cm-1": 246, "symmetry": "Bu (⊥ b)", "relative_intensity": 15, "raman_active": false, "kinetic_energy": "F 48%, Na 40%"}, {"frequency_cm-1": 249, "symmetry": "Au (∥ b)", "relative_intensity": 13, "raman_active": false, "kinetic_energy": "F 81%"}, {"frequency_cm-1": 254, "symmetry": "Bu (⊥ b)", "relative_intensity": 31, "raman_active": false, "kinetic_energy": "F 70%, Na 24%"}, {"frequency_cm-1": 259, "symmetry": "Au (∥ b)", "relative_intensity": 4, "raman_active": false, "kinetic_energy": "F 70%, Fe 17%"}, {"frequency_cm-1": 260, "symmetry": "Ag", "relative_intensity": null, "raman_active": true, "kinetic_energy": "F 69%, Na 31%"}, {"frequency_cm-1": 261, "symmetry": "Bu (⊥ b)", "relative_intensity": 14, "raman_active": false, "kinetic_energy": "F 61%, Na 24%, Fe 15%"}, {"frequency_cm-1": 265, "symmetry": "Bu (⊥ b)", "relative_intensity": 7, "raman_active": false, "kinetic_energy": "F 53%, Fe 36%"}, {"frequency_cm-1": 273, "symmetry": "Bg", "relative_intensity": null, "raman_active": true, "kinetic_energy": "F 85%, Na 15%"}, {"frequency_cm-1": 275, "symmetry": "Au (∥ b)", "relative_intensity": 15, "raman_active": false, "kinetic_energy": "F 64%, Fe 20%, Na 16%"}, {"frequency_cm-1": 276, "symmetry": "Ag", "relative_intensity": null, "raman_active": true, "kinetic_energy": "F 96%"}, {"frequency_cm-1": 277, "symmetry": "Au (∥ b)", "relative_intensity": 10, "raman_active": false, "kinetic_energy": "F 70%, Fe 16%"}, {"frequency_cm-1": 281, "symmetry": "Bg", "relative_intensity": null, "raman_active": true, "kinetic_energy": "F 98%"}, {"frequency_cm-1": 283, "symmetry": "Ag", "relative_intensity": null, "raman_active": true, "kinetic_energy": "F 99%"}, {"frequency_cm-1": 285, "symmetry": "Bg", "relative_intensity": null, "raman_active": true, "kinetic_energy": "F 94%"}, {"frequency_cm-1": 288, "symmetry": "Au (∥ b)", "relative_intensity": 3, "raman_active": false, "kinetic_energy": "F 51%, Fe 32%, Na 17%"}, {"frequency_cm-1": 290, "symmetry": "Bu (⊥ b)", "relative_intensity": 0, "raman_active": false, "kinetic_energy": "F 70%, Fe 21%"}, {"frequency_cm-1": 291, "symmetry": "Bu (⊥ b)", "relative_intensity": 0, "raman_active": false, "kinetic_energy": "F 57%, Na 25%, Fe 18%"}, {"frequency_cm-1": 293, "symmetry": "Ag", "relative_intensity": null, "raman_active": true, "kinetic_energy": "F 96%"}, {"frequency_cm-1": 296, "symmetry": "Au (∥ b)", "relative_intensity": 0, "raman_active": false, "kinetic_energy": "F 66%, Fe 20%"}, {"frequency_cm-1": 297, "symmetry": "Bg", "relative_intensity": null, "raman_active": true, "kinetic_energy": "F 80%, Na 20%"}, {"frequency_cm-1": 308, "symmetry": "Bu (⊥ b)", "relative_intensity": 1, "raman_active": false, "kinetic_energy": "F 45%, Na 29%, Fe 26%"}, {"frequency_cm-1": 319, "symmetry": "Ag", "relative_intensity": null, "raman_active": true, "kinetic_energy": "F 97%"}, {"frequency_cm-1": 324, "symmetry": "Bg", "relative_intensity": null, "raman_active": true, "kinetic_energy": "F 93%"}, {"frequency_cm-1": 382, "symmetry": "Bg", "relative_intensity": null, "raman_active": true, "kinetic_energy": "F 100%", "motion": "stretches Fe–F"}, {"frequency_cm-1": 383, "symmetry": "Ag", "relative_intensity": null, "raman_active": true, "kinetic_energy": "F 99%", "motion": "stretches Fe–F"}, {"frequency_cm-1": 398, "symmetry": "Bg", "relative_intensity": null, "raman_active": true, "kinetic_energy": "F 99%", "motion": "stretches Fe–F"}, {"frequency_cm-1": 400, "symmetry": "Au (∥ b)", "relative_intensity": 17, "raman_active": false, "kinetic_energy": "Fe 60%, F 39%", "motion": "stretches Fe–F"}, {"frequency_cm-1": 401, "symmetry": "Ag", "relative_intensity": null, "raman_active": true, "kinetic_energy": "F 99%", "motion": "stretches Fe–F"}, {"frequency_cm-1": 401, "symmetry": "Bu (⊥ b)", "relative_intensity": 11, "raman_active": false, "kinetic_energy": "Fe 62%, F 36%", "motion": "stretches Fe–F"}, {"frequency_cm-1": 414, "symmetry": "Ag", "relative_intensity": null, "raman_active": true, "kinetic_energy": "F 100%", "motion": "stretches Fe–F"}, {"frequency_cm-1": 418, "symmetry": "Au (∥ b)", "relative_intensity": 4, "raman_active": false, "kinetic_energy": "Fe 71%, F 28%", "motion": "stretches Fe–F"}, {"frequency_cm-1": 420, "symmetry": "Bu (⊥ b)", "relative_intensity": 9, "raman_active": false, "kinetic_energy": "Fe 71%, F 28%", "motion": "stretches Fe–F"}, {"frequency_cm-1": 425, "symmetry": "Bg", "relative_intensity": null, "raman_active": true, "kinetic_energy": "F 100%", "motion": "stretches Fe–F"}, {"frequency_cm-1": 428, "symmetry": "Ag", "relative_intensity": null, "raman_active": true, "kinetic_energy": "F 100%", "motion": "stretches Fe–F"}, {"frequency_cm-1": 454, "symmetry": "Bg", "relative_intensity": null, "raman_active": true, "kinetic_energy": "F 99%", "motion": "stretches Fe–F"}, {"frequency_cm-1": 455, "symmetry": "Au (∥ b)", "relative_intensity": 9, "raman_active": false, "kinetic_energy": "F 66%, Fe 33%", "motion": "stretches Fe–F"}, {"frequency_cm-1": 468, "symmetry": "Bu (⊥ b)", "relative_intensity": 100, "raman_active": false, "kinetic_energy": "F 62%, Fe 36%", "motion": "stretches Fe–F"}, {"frequency_cm-1": 477, "symmetry": "Bu (⊥ b)", "relative_intensity": 27, "raman_active": false, "kinetic_energy": "F 64%, Fe 36%", "motion": "stretches Fe–F"}, {"frequency_cm-1": 478, "symmetry": "Au (∥ b)", "relative_intensity": 20, "raman_active": false, "kinetic_energy": "F 61%, Fe 38%", "motion": "stretches Fe–F"}, {"frequency_cm-1": 484, "symmetry": "Bu (⊥ b)", "relative_intensity": 40, "raman_active": false, "kinetic_energy": "F 71%, Fe 29%", "motion": "stretches Fe–F"}, {"frequency_cm-1": 490, "symmetry": "Au (∥ b)", "relative_intensity": 72, "raman_active": false, "kinetic_energy": "F 77%, Fe 22%", "motion": "stretches Fe–F"}, {"frequency_cm-1": 498, "symmetry": "Bu (⊥ b)", "relative_intensity": 6, "raman_active": false, "kinetic_energy": "F 69%, Fe 31%", "motion": "stretches Fe–F"}, {"frequency_cm-1": 507, "symmetry": "Au (∥ b)", "relative_intensity": 25, "raman_active": false, "kinetic_energy": "F 65%, Fe 34%", "motion": "stretches Fe–F"}, {"frequency_cm-1": 507, "symmetry": "Ag", "relative_intensity": null, "raman_active": true, "kinetic_energy": "F 100%", "motion": "stretches Fe–F"}, {"frequency_cm-1": 511, "symmetry": "Bg", "relative_intensity": null, "raman_active": true, "kinetic_energy": "F 96%", "motion": "stretches Fe–F"}, {"frequency_cm-1": 512, "symmetry": "Au (∥ b)", "relative_intensity": 3, "raman_active": false, "kinetic_energy": "F 68%, Fe 31%", "motion": "stretches Fe–F"}, {"frequency_cm-1": 514, "symmetry": "Bu (⊥ b)", "relative_intensity": 23, "raman_active": false, "kinetic_energy": "F 67%, Fe 32%", "motion": "stretches Fe–F"}, {"frequency_cm-1": 546, "symmetry": "Bu (⊥ b)", "relative_intensity": 46, "raman_active": false, "kinetic_energy": "F 69%, Fe 30%", "motion": "stretches Fe–F"}, {"frequency_cm-1": 549, "symmetry": "Ag", "relative_intensity": null, "raman_active": true, "kinetic_energy": "F 100%", "motion": "stretches Fe–F"}, {"frequency_cm-1": 551, "symmetry": "Au (∥ b)", "relative_intensity": 0, "raman_active": false, "kinetic_energy": "F 84%, Fe 16%", "motion": "stretches Fe–F"}, {"frequency_cm-1": 552, "symmetry": "Bg", "relative_intensity": null, "raman_active": true, "kinetic_energy": "F 99%", "motion": "stretches Fe–F"}, {"frequency_cm-1": 552, "symmetry": "Bu (⊥ b)", "relative_intensity": 68, "raman_active": false, "kinetic_energy": "F 80%, Fe 20%", "motion": "stretches Fe–F"}, {"frequency_cm-1": 588, "symmetry": "Au (∥ b)", "relative_intensity": 0, "raman_active": false, "kinetic_energy": "F 61%, Fe 38%", "motion": "stretches Fe–F"}, {"frequency_cm-1": 606, "symmetry": "Ag", "relative_intensity": null, "raman_active": true, "kinetic_energy": "F 100%", "motion": "stretches Fe–F"}, {"frequency_cm-1": 608, "symmetry": "Bg", "relative_intensity": null, "raman_active": true, "kinetic_energy": "F 100%", "motion": "stretches Fe–F"}]}}, "structure": {"cell": {"a": 7.385, "b": 7.293, "c": 12.623, "beta": 124.91}, "sites": [["Na", "2a", 0, 0, 0], ["Na", "4e", 0.0086, 0.2403, 0.735], ["Na", "4e", 0.4942, 0.6913, 0.2517], ["Fe", "2b", 0.5, 0, 0], ["Fe", "2c", 0, 0, 0.5], ["Fe", "2d", 0.5, 0, 0.5], ["F", "4e", 0.1145, 0.6557, 0.1479], ["F", "4e", 0.1455, 0.2138, 0.6063], ["F", "4e", 0.1811, 0.005, 0.8832], ["F", "4e", 0.2525, 0.5789, 0.0007], ["F", "4e", 0.3052, 0.0601, 0.3224], ["F", "4e", 0.4556, 0.5688, 0.6308], ["F", "4e", 0.4927, 0.2524, 0.0551]], "relaxed_in": "r²SCAN+U (U = 2.5 eV on Fe)", "starting_structure": "a measured one from the Crystallography Open Database"}, "ground_state": {"method": "r²SCAN+U", "program": "dft", "energy_above_hull_meV_per_atom": 9, "magnetic_order": "ferrimagnetic", "kind_of_order_is_decided_in_this_method": false}, "notes_on_the_results": {"notes": ["No line or strength counts as a value, since the structure is unstable.", "The Born charges, as means over directions and each element's atoms, are 1.12 for Na, 3.23 for Fe and −1.09 for F. A line's dipole needn't follow from the mean Born charges, since their principal values run from −2.20 to −0.60 for F.", "An imaginary frequency means that in r²SCAN+U the crystal would distort along that vibration. Moving the atoms along the vibration at 47i cm⁻¹ would lower the space group to Pc.", "The remaining notes are on the crystal's structure and ground state.", "The magnetic order is undecided, since the lowest states are too close to rank with confidence."]}, "run_times": {"this_property": ["r²SCAN+U finite-difference Γ-point phonons with their ground state (44 atoms, 18 k-points, spin-polarised): 32 min on 16 vCPUs (Intel Xeon).", "r²SCAN+U single point with Berry-phase polarisation, 67 runs (44 atoms, 36 k-points, spin-polarised): 34 s to 3.9 min each on 16 vCPUs (Intel Xeon), summing to 75 min.", "HSE06 single point (44 atoms, 4 k-points, spin-polarised): 46 s on 16 vCPUs (Intel Xeon).", "HSE06 DFPT permittivity and Born charges with their ground state (44 atoms, 4 k-points, further k-points of its own for the field's response, spin-polarised): 7.9 min on 32 vCPUs (Intel Xeon).", "Together these used 33 vCPU-hours."]}}